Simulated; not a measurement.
{"formula": "TiO2", "space_group": "P4_2/mnm", "property": "point defect", "of": {"defect": "H on O's site"}, "method": {"name": "DD-RSH-CAM supercell at one k-point, with the atoms relaxed from where r²SCAN left them after a search in PBEsol, and corrected for its size, with r²SCAN's changes of energy in a larger supercell of 192 atoms", "program": "Our DFT code for the hybrid's energies, with VASP 6.6.1 for the search and the defect's orbitals, our DFT code for the band gap and the permittivities, and pydefect 0.10.1 for the correction", "known_error": "This sort of defect wasn't checked systematically, but donors' levels deeper than 0.1 eV were 0.4 eV from measured ones on average, and anion vacancies' 0.2 eV; those tests had no larger supercell and no relaxation in the hybrid. This method failed a later check on impurities of many sorts, though it would have passed without the cases in Ge. It missed 6 of 24 measured levels, and we allowed at most a fifth. With each missed one put at a band edge, it was off by 19% of the gap on average, and a guess of mid-gap by 28%. That leaves out 82 more, which it hadn't settled or hadn't been run for. Of the 17 in hosts other than Ge it missed 3, and was off by 14%, against that guess's 25%. Those checks against measurement, and any on this hybrid's levels in the notes, took its energies from VASP, and weren't repeated with our DFT code's, which are used here."}, "notes": ["Only the nearest neighbours are listed, so longer bonds may be left out.", "The remaining notes are on the crystal's structure and ground state.", "A real form can lie above another if it is made at high pressure or temperature. DFT can also misrank two forms, as r²SCAN puts rutile above anatase, and hcp Co above bcc.", "The gap in r²SCAN is typically 20 to 30% too narrow, by our tests."], "caution": "Some of these results are doubtful; see the notes after them.", "values": {"host_band_gap_eV": 4.08, "stable_charges": [1, 0], "further_charges_may_be_stable": true, "transition_levels": [{"charges": "+1/0", "above_valence_band_eV": 3.33, "below_conduction_band_eV": 0.75}], "capture_of_a_carrier": {"charge_before": 0, "captures": "hole", "zero_phonon_line_eV": 3.33, "relaxation_energy_eV": 1.11, "mean_phonon_energy_meV": 86, "huang_rhys_factor": 12.9, "classical_barrier_to_nonradiative_capture_eV": 1.1, "emission_peak_if_radiative_eV": 2.21, "emission_width_at_300_K_eV": 0.76}}, "measured": ["Measured on TiO2 (phase not stated): defect level below the conduction band 20 meV (for H, shallow donor)."], "structure": {"cell": {"a": 4.597, "c": 2.954}, "sites": [["Ti", "2a", 0, 0, 0], ["O", "4f", 0.3046, 0.3046, 0]], "relaxed_in": "r²SCAN", "starting_structure": "a measured one from the Crystallography Open Database"}, "ground_state": {"method": "r²SCAN", "program": "our DFT code", "energy_above_hull_meV_per_atom": 14, "magnetic_order": "none"}, "notes_on_the_results": {"notes": ["Charges from +1 to −1 were calculated, in a supercell of 78 atoms whose images lie 9.7 Å apart. There, at one mean-value k-point, away from Γ, VASP relaxed ten defect structures with PBEsol, and then, with r²SCAN, the best at each charge that the defect held. A relaxation stops, often at its first step in the second functional, once it is predicted to gain under 4 meV more in the first or 8 meV in the second, and that gain is counted. One that runs out of steps may have up to 50 meV left. The size correction (after Kumagai and Oba) uses a static permittivity of over 200.", "VASP then relaxed the perfect cell and two of the defect's structures in DD-RSH-CAM, on the same lattice. The perfect cell's atoms moved by up to 0.02 Å, which gained 0.12 eV, and the defect's structures were given the same moves beforehand. The valence-band top is the perfect cell's highest level, moved by r²SCAN's step from its k-point to the true top. The gap of 4.08 eV is DD-RSH-CAM's by our DFT code on r²SCAN's structure, plus the 0.03 eV by which relaxing widened it at the cell's k-point. DD-RSH-CAM's share of exact exchange falls from 100% at short range to 14% at long range, which is the inverse of the crystal's electronic permittivity, and is half way between at 0.3 Å. Where a band edge is made of d levels whose shell isn't full, DD-RSH-CAM's gap can be far too wide: by 1 to 3 eV in the monoxides from MnO to NiO (Liu et al., 2020, J. Phys.: Condens. Matter 32, 015502). In our tests it is 0.7 eV too wide in TiO₂, whose shell is empty, and in LiCoO₂, whose cobalt has no moment, it is 6.5 eV where HSE06 gives 4.2. Our DFT code then relaxed each of VASP's DD-RSH-CAM supercells further, with its own PAW files, starting from VASP's spins, and sought no other spin. The hybrid's structures, energies and forces, the potentials for its size corrections and the perfect cell's moves, gain and levels are all our DFT code's. VASP's runs give only the shapes and heights of the defect's orbitals, which decide whether a state counts, and the atoms' shares of the spin.", "With r²SCAN, VASP also relaxed the states that are stable or nearly so in a larger supercell, of 192 atoms whose images lie 13.0 Å apart, and corrected them likewise. That changed their energies by −0.01 eV at +1 and 0.00 eV at 0. DD-RSH-CAM wasn't run in that cell, and its energies at those charges are given the same changes.", "As the Fermi level rises through the gap, the defect's charge goes from +1 to 0. (+1/0) lies 3.33 eV above the valence-band top and 0.75 eV below the conduction-band bottom. No negative state was found to be stable in the gap (but no starting structure put a second electron into the first one's distortion).", "Counting from the valence-band top, the study from r²SCAN's energies, in HSE06's gap of 3.4 eV, has (+1/0) at 3.20 eV. That puts (+1/0) 0.18 eV below HSE06's conduction-band bottom. That study's energy at a charge of 0 isn't plain r²SCAN's, whose self-interaction tends to spread a carrier. The trapped electron's energy is taken from its orbital, as calculated in the same structure without that carrier.", "At a charge of +1, it has 3 Ti at 2.05 to 2.25 Å and 1 O at 2.43 Å, where O had 3 Ti at 1.94 to 1.99 Å and 1 O at 2.51 Å. At a charge of 0, with one unpaired electron and 91% of the atoms' spin on one Ti, it has 3 Ti at 1.98 to 2.22 Å, where O had 3 Ti at 1.94 to 1.99 Å.", "At a charge of 0 the defect can capture a hole from the valence-band top, which frees 3.33 eV. The atoms then move, and give 1.11 eV to phonons, so the emission peaks at 2.21 eV. Of that relaxation, 0.30 eV is the correction for the cell's size, mostly for the ions' polarisation beyond it. The motion and its forces are only those within the cell. By the forces that set off that motion, the phonons' mean energy is 86 meV, and so the Huang–Rhys factor is 13. That makes the band 0.73 eV wide at half its height in the cold, and 0.76 eV at 300 K. The two states' parabolas cross 1.1 eV up, which is the classical barrier to capture without light. Any error in DD-RSH-CAM's gap passes into these energies. Stiff modes rule the phonons' mean energy, so the Huang–Rhys factor is a lower bound. This hybrid's light wasn't checked against measurement.", "At a charge of −1 the extra electrons spread widely from each of the search's usual starting structures that settled in PBEsol, whose conduction band lies too low. So four distorted starting structures were relaxed again at a k-point where that band lies 0.09 eV higher. None gave a settled structure with those electrons localised in the gap. A DX centre isn't ruled out.", "The functionals r²SCAN, HSE06 and DD-RSH-CAM agree that this defect can turn positive (a donor level), and that it is stable at a charge of +1 and 0. A level counts here however deep it is, and needn't dope the crystal. Further charges may be stable in each. The one level that can be compared is (+1/0): r²SCAN, HSE06 and DD-RSH-CAM put it 95%, 90% and 82% of the way up their gaps, and differ by 13% of the gap. These results aren't independent: each hybrid starts from r²SCAN's structures and spins and tries no other charge, and r²SCAN takes HSE06's band edges.", "The remaining notes are on the crystal's structure and ground state.", "The crystal lies 14 meV per atom above another structure of this formula, a measured one (COD 7206075) in space group I4_1/amd."]}, "run_times": {"this_property": ["Our DFT code, r²SCAN DFPT permittivity and Born charges with their ground state (6 atoms, 216 k-points, further k-points of its own for the field's response): 11 s on 4 vCPUs (AMD EPYC).", "Our DFT code, RPA@r²SCAN dielectric matrix at one q-point with its ground state (6 atoms, 8 k-points, 560 empty bands, 150 eV screening cutoff): 6 s on 4 vCPUs (AMD EPYC).", "Our DFT code, DD-RSH-CAM single point (6 atoms, 200 k-points): 11 s on 16 vCPUs (AMD EPYC).", "Our DFT code, DD-RSH-CAM's screened stand-in single point with band energies (6 atoms, 200 k-points, bands at 3 k-points): 23 s on 16 vCPUs (AMD EPYC).", "Our DFT code, r²SCAN single point (6 atoms, 144 k-points): 5 s on 4 vCPUs (AMD EPYC).", "Our DFT code, HSE06 single point with band energies (6 atoms, 200 k-points, bands at 3 k-points): 17 s on 16 vCPUs (AMD EPYC).", "Our DFT code, r²SCAN single point with band energies (6 atoms, 490 k-points, bands at 4 k-points): 9 s on 4 vCPUs (Intel Xeon).", "Our DFT code, r²SCAN DFPT Γ-point phonons, permittivity and Born charges with their ground state (6 atoms, 216 k-points, further k-points of its own for the field's response): 23 s on 4 vCPUs (AMD EPYC).", "Our DFT code, r²SCAN DFPT Γ-point phonons with their ground state (6 atoms, 882 k-points): 14 s on 16 vCPUs (AMD EPYC).", "pydefect, finite-size charge corrections, 18 runs: 1 to 5 s each on 4 vCPUs (AMD EPYC), summing to 47 s.", "Our DFT code, DD-RSH-CAM single point of a supercell, 2 runs (78 atoms, 1 k-point): 1.9 to 5.8 min each on 4 vCPUs (Intel Xeon).", "Our DFT code, DD-RSH-CAM further relaxation of a supercell's atoms, 3 runs (78 atoms, 1 k-point): from 7.9 min (4 steps) to 1.9 h (spin-polarised, 5 steps) on 4 vCPUs (Intel Xeon), summing to 2.5 h.", "Its runs, timed or not, include those on the perfect crystal, and the semilocal search for the defect's structures."]}}